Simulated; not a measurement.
{"material": "amorphous Mg₂Sc₂O₅ on 4H-SiC", "family": "amorphous insulators on GaN and silicon carbide", "design": {"channel": "4H-SiC", "host": "Mg", "guest": "Sc", "share": 0.5, "nitrogen": 0}, "what": "one periodic stack of amorphous Mg₂Sc₂O₅ and 4H-SiC(0001), with two interfaces", "formula": "Mg24Sc24C120H24O72Si120", "method": "Quenched from the melt with the learned potential PET-MAD, and partly relaxed in r²SCAN with the channel's inner planes held. The barriers use this stack's line-up, HSE06 edges for the channel, and dielectric-dependent PBE0 edges for the vibrating glass. The channel is two mirrored halves, whose backs are capped with hydrogen and face each other across a gap.", "check_against_measurements": {"summary": "Barriers for holes were compared with 18 photoemission values from three groups, mostly of simple oxides on GaN. A change of insulator within one group's values was 0.63 eV off, against 1.03 eV for predicting no change, but among the metal oxides alone it was hardly better than predicting no change. Barriers for electrons failed the same check (1.6 eV off, no better than no change), and oxynitrides, the interface's own dipole and the other properties are unchecked.", "properties": {"barrier for holes": {"bar": "missed, with an error in a change of 0.63 eV, where 0.5 was allowed and predicting no change gives 1.03", "least_change_taken_as_resolved": "0.65 eV"}}, "failed": {"barrier for electrons": "an error in a change of 1.63 eV, against a bar of 0.50 and 1.60 for predicting no change"}}, "known_limit": "Against 12 measured cases on GaN and SiC, ten of this method's conduction edges were within about 0.8 eV, as often high as low. MgO's was about 3 eV too low, and that of an oxide of Al and Ti 1.5 eV too high. So a change in the barrier for electrons between insulators was no better than predicting none.", "caveats": ["By our own rule, a cell is partly crystallised if its cations' strongest Bragg peak is over half a perfect crystal's. Glassy ones have 0.15 to 0.4 of it, and some lie between.", "The hybrid's gaps of these glasses can miss those of real films by about 2 eV either way. Silica's is 9.9 eV against a measured 8.9 (Afanas'ev and Stesmans, 2000), and MgO's barriers on GaN are 2.3 eV for holes and 0.1 for electrons, against a measured 1.2 and 2.8 (Supardan and colleagues, 2019)."], "quench_ps": 13.8, "partly_crystallised": false, "strongest_bragg_peak_of_the_cations": 0.427, "barriers_ev": {"electrons": 0.8, "holes": 1.84}, "r2scan_gap_at_one_k_point_ev": 3.03, "largest_force_left_ev_angstrom": 0.082, "structure_from_learned_potential": {"lattice_angstrom": [[9.228, 5.328, 0.0], [-9.228, 5.328, 0.0], [0.0, 0.0, 43.25]], "sites_fractional": [["Si", 0.998, 0.4997, 0.6347], ["Si", 0.1661, 0.8371, 0.6335], ["Si", 0.0006, 0.0041, 0.633], ["Si", 0.1643, 0.3349, 0.6344], ["Si", 0.3312, 0.6693, 0.6342], ["Si", 0.3343, 0.1702, 0.6338], ["Si", 0.4987, 0.5039, 0.6329], ["Si", 0.665, 0.8353, 0.6332], ["Si", 0.4977, 0.0027, 0.6344], ["Si", 0.6659, 0.3347, 0.6334], ["Si", 0.8329, 0.67, 0.6321], ["Si", 0.8335, 0.1692, 0.6344], ["C", 0.1646, 0.6682, 0.6199], ["C", 0.3336, 0.0036, 0.6191], ["C", 0.1675, 0.1699, 0.6194], ["C", 0.3312, 0.5023, 0.6196], ["C", 0.4983, 0.8357, 0.6197], ["C", 0.5002, 0.3366, 0.6194], ["C", 0.6652, 0.6693, 0.6185], ["C", 0.8327, 0.0021, 0.6195], ["C", 0.666, 0.168, 0.6198], ["C", 0.8326, 0.5014, 0.6194], ["C", 0.9999, 0.8368, 0.6189], ["C", 0.9989, 0.3341, 0.6193], ["Si", 0.1663, 0.6667, 0.5758], ["Si", 0.3336, 0.0007, 0.5754], ["Si", 0.1668, 0.1672, 0.5755], ["Si", 0.3325, 0.5003, 0.5756], ["Si", 0.4995, 0.8337, 0.5756], ["Si", 0.5, 0.3337, 0.5754], ["Si", 0.6661, 0.667, 0.575], ["Si", 0.8333, 0.0005, 0.5755], ["Si", 0.6666, 0.1668, 0.5757], ["Si", 0.8334, 0.4999, 0.5755], ["Si", 0.0001, 0.8341, 0.5752], ["Si", 0.9998, 0.3334, 0.5756], ["C", 0.1667, 0.5, 0.561], ["C", 0.3333, 0.8333, 0.561], ["C", 0.1667, 1.0, 0.561], ["C", 0.3333, 0.3333, 0.561], ["C", 0.5, 0.6667, 0.561], ["C", 0.5, 0.1667, 0.561], ["C", 0.6667, 0.5, 0.561], ["C", 0.8333, 0.8333, 0.561], ["C", 0.6667, 1.0, 0.561], ["C", 0.8333, 0.3333, 0.561], ["C", 0.0, 0.6667, 0.561], ["C", 0.0, 0.1667, 0.561], ["Si", 0.1667, 0.5, 0.5172], ["Si", 0.3333, 0.8333, 0.5172], ["Si", 0.1667, 1.0, 0.5172], ["Si", 0.3333, 0.3333, 0.5172], ["Si", 0.5, 0.6667, 0.5172], ["Si", 0.5, 0.1667, 0.5172], ["Si", 0.6667, 0.5, 0.5172], ["Si", 0.8333, 0.8333, 0.5172], ["Si", 0.6667, 1.0, 0.5172], ["Si", 0.8333, 0.3333, 0.5172], ["Si", 0.0, 0.6667, 0.5172], ["Si", 0.0, 0.1667, 0.5172], ["C", 0.1667, 0.6667, 0.5026], ["C", 0.3333, 0.0, 0.5026], ["C", 0.1667, 0.1667, 0.5026], ["C", 0.3333, 0.5, 0.5026], ["C", 0.5, 0.8333, 0.5026], ["C", 0.5, 0.3333, 0.5026], ["C", 0.6667, 0.6667, 0.5026], ["C", 0.8333, 0.0, 0.5026], ["C", 0.6667, 0.1667, 0.5026], ["C", 0.8333, 0.5, 0.5026], ["C", 0.0, 0.8333, 0.5026], ["C", 0.0, 0.3333, 0.5026], ["Si", 0.1667, 0.6667, 0.459], ["Si", 0.3333, 0.0, 0.459], ["Si", 0.1667, 0.1667, 0.459], ["Si", 0.3333, 0.5, 0.459], ["Si", 0.5, 0.8333, 0.459], ["Si", 0.5, 0.3333, 0.459], ["Si", 0.6667, 0.6667, 0.459], ["Si", 0.8333, 0.0, 0.459], ["Si", 0.6667, 0.1667, 0.459], ["Si", 0.8333, 0.5, 0.459], ["Si", 0.0, 0.8333, 0.459], ["Si", 0.0, 0.3333, 0.459], ["C", 1.0, 0.5, 0.4445], ["C", 0.1667, 0.8333, 0.4445], ["C", 0.0, 0.0, 0.4445], ["C", 0.1667, 0.3333, 0.4445], ["C", 0.3333, 0.6667, 0.4445], ["C", 0.3333, 0.1667, 0.4445], ["C", 0.5, 0.5, 0.4445], ["C", 0.6667, 0.8333, 0.4445], ["C", 0.5, 1.0, 0.4445], ["C", 0.6667, 0.3333, 0.4445], ["C", 0.8333, 0.6667, 0.4445], ["C", 0.8333, 0.1667, 0.4445], ["Si", 1.0, 0.5, 0.4008], ["Si", 0.1667, 0.8333, 0.4008], ["Si", 0.0, 0.0, 0.4008], ["Si", 0.1667, 0.3333, 0.4008], ["Si", 0.3333, 0.6667, 0.4008], ["Si", 0.3333, 0.1667, 0.4008], ["Si", 0.5, 0.5, 0.4008], ["Si", 0.6667, 0.8333, 0.4008], ["Si", 0.5, 1.0, 0.4008], ["Si", 0.6667, 0.3333, 0.4008], ["Si", 0.8333, 0.6667, 0.4008], ["Si", 0.8333, 0.1667, 0.4008], ["C", 0.1667, 0.6667, 0.3862], ["C", 0.3333, 0.0, 0.3862], ["C", 0.1667, 0.1667, 0.3862], ["C", 0.3333, 0.5, 0.3862], ["C", 0.5, 0.8333, 0.3862], ["C", 0.5, 0.3333, 0.3862], ["C", 0.6667, 0.6667, 0.3862], ["C", 0.8333, 0.0, 0.3862], ["C", 0.6667, 0.1667, 0.3862], ["C", 0.8333, 0.5, 0.3862], ["C", 0.0, 0.8333, 0.3862], ["C", 0.0, 0.3333, 0.3862], ["H", 0.1667, 0.6667, 0.3614], ["H", 0.3333, 0.0, 0.3614], ["H", 0.1667, 0.1667, 0.3614], ["H", 0.3333, 0.5, 0.3614], ["H", 0.5, 0.8333, 0.3614], ["H", 0.5, 0.3333, 0.3614], ["H", 0.6667, 0.6667, 0.3614], ["H", 0.8333, 0.0, 0.3614], ["H", 0.6667, 0.1667, 0.3614], ["H", 0.8333, 0.5, 0.3614], ["H", 0.0, 0.8333, 0.3614], ["H", 0.0, 0.3333, 0.3614], ["Si", 0.0014, 0.5018, 0.9996], ["Si", 0.1675, 0.8349, 0.0005], ["Si", 0.0012, 0.0026, 0.0001], ["Si", 0.168, 0.3366, 0.9996], ["Si", 0.3348, 0.6691, 0.9997], ["Si", 0.3354, 0.1699, 0.0001], ["Si", 0.5016, 0.5029, 0.9997], ["Si", 0.6688, 0.836, 0.9997], ["Si", 0.5022, 0.0026, 0.0], ["Si", 0.667, 0.3359, 0.9999], ["Si", 0.8338, 0.6689, 0.9996], ["Si", 0.835, 0.1702, 0.0], ["C", 0.1679, 0.6684, 0.0143], ["C", 0.3348, 0.0023, 0.0142], ["C", 0.1679, 0.1692, 0.0141], ["C", 0.3347, 0.5025, 0.0142], ["C", 0.5017, 0.8355, 0.0141], ["C", 0.5008, 0.3361, 0.0145], ["C", 0.6677, 0.6691, 0.0142], ["C", 0.8345, 0.0026, 0.0142], ["C", 0.6678, 0.1692, 0.0143], ["C", 0.8345, 0.5023, 0.014], ["C", 0.0006, 0.8353, 0.0142], ["C", 0.0014, 0.3356, 0.0143], ["Si", 0.1667, 0.6667, 0.0582], ["Si", 0.3337, 0.0004, 0.0582], ["Si", 0.1668, 0.1671, 0.0581], ["Si", 0.3335, 0.5004, 0.0581], ["Si", 0.5003, 0.8337, 0.0581], ["Si", 0.5, 0.3339, 0.0582], ["Si", 0.6667, 0.6669, 0.0581], ["Si", 0.8335, 0.0004, 0.0582], ["Si", 0.6669, 0.1672, 0.0582], ["Si", 0.8335, 0.5005, 0.058], ["Si", 0.9999, 0.8336, 0.0582], ["Si", 0.0002, 0.3338, 0.0581], ["C", 0.1667, 0.5, 0.0726], ["C", 0.3333, 0.8333, 0.0726], ["C", 0.1667, 1.0, 0.0726], ["C", 0.3333, 0.3333, 0.0726], ["C", 0.5, 0.6667, 0.0726], ["C", 0.5, 0.1667, 0.0726], ["C", 0.6667, 0.5, 0.0726], ["C", 0.8333, 0.8333, 0.0726], ["C", 0.6667, 1.0, 0.0726], ["C", 0.8333, 0.3333, 0.0726], ["C", 0.0, 0.6667, 0.0726], ["C", 0.0, 0.1667, 0.0726], ["Si", 0.1667, 0.5, 0.1164], ["Si", 0.3333, 0.8333, 0.1164], ["Si", 0.1667, 1.0, 0.1164], ["Si", 0.3333, 0.3333, 0.1164], ["Si", 0.5, 0.6667, 0.1164], ["Si", 0.5, 0.1667, 0.1164], ["Si", 0.6667, 0.5, 0.1164], ["Si", 0.8333, 0.8333, 0.1164], ["Si", 0.6667, 1.0, 0.1164], ["Si", 0.8333, 0.3333, 0.1164], ["Si", 0.0, 0.6667, 0.1164], ["Si", 0.0, 0.1667, 0.1164], ["C", 0.1667, 0.6667, 0.131], ["C", 0.3333, 0.0, 0.131], ["C", 0.1667, 0.1667, 0.131], ["C", 0.3333, 0.5, 0.131], ["C", 0.5, 0.8333, 0.131], ["C", 0.5, 0.3333, 0.131], ["C", 0.6667, 0.6667, 0.131], ["C", 0.8333, 0.0, 0.131], ["C", 0.6667, 0.1667, 0.131], ["C", 0.8333, 0.5, 0.131], ["C", 0.0, 0.8333, 0.131], ["C", 0.0, 0.3333, 0.131], ["Si", 0.1667, 0.6667, 0.1747], ["Si", 0.3333, 0.0, 0.1747], ["Si", 0.1667, 0.1667, 0.1747], ["Si", 0.3333, 0.5, 0.1747], ["Si", 0.5, 0.8333, 0.1747], ["Si", 0.5, 0.3333, 0.1747], ["Si", 0.6667, 0.6667, 0.1747], ["Si", 0.8333, 0.0, 0.1747], ["Si", 0.6667, 0.1667, 0.1747], ["Si", 0.8333, 0.5, 0.1747], ["Si", 0.0, 0.8333, 0.1747], ["Si", 0.0, 0.3333, 0.1747], ["C", 1.0, 0.5, 0.1891], ["C", 0.1667, 0.8333, 0.1891], ["C", 0.0, 0.0, 0.1891], ["C", 0.1667, 0.3333, 0.1891], ["C", 0.3333, 0.6667, 0.1891], ["C", 0.3333, 0.1667, 0.1891], ["C", 0.5, 0.5, 0.1891], ["C", 0.6667, 0.8333, 0.1891], ["C", 0.5, 1.0, 0.1891], ["C", 0.6667, 0.3333, 0.1891], ["C", 0.8333, 0.6667, 0.1891], ["C", 0.8333, 0.1667, 0.1891], ["Si", 1.0, 0.5, 0.2329], ["Si", 0.1667, 0.8333, 0.2329], ["Si", 0.0, 0.0, 0.2329], ["Si", 0.1667, 0.3333, 0.2329], ["Si", 0.3333, 0.6667, 0.2329], ["Si", 0.3333, 0.1667, 0.2329], ["Si", 0.5, 0.5, 0.2329], ["Si", 0.6667, 0.8333, 0.2329], ["Si", 0.5, 1.0, 0.2329], ["Si", 0.6667, 0.3333, 0.2329], ["Si", 0.8333, 0.6667, 0.2329], ["Si", 0.8333, 0.1667, 0.2329], ["C", 0.1667, 0.6667, 0.2474], ["C", 0.3333, 0.0, 0.2474], ["C", 0.1667, 0.1667, 0.2474], ["C", 0.3333, 0.5, 0.2474], ["C", 0.5, 0.8333, 0.2474], ["C", 0.5, 0.3333, 0.2474], ["C", 0.6667, 0.6667, 0.2474], ["C", 0.8333, 0.0, 0.2474], ["C", 0.6667, 0.1667, 0.2474], ["C", 0.8333, 0.5, 0.2474], ["C", 0.0, 0.8333, 0.2474], ["C", 0.0, 0.3333, 0.2474], ["H", 0.1667, 0.6667, 0.2722], ["H", 0.3333, 0.0, 0.2722], ["H", 0.1667, 0.1667, 0.2722], ["H", 0.3333, 0.5, 0.2722], ["H", 0.5, 0.8333, 0.2722], ["H", 0.5, 0.3333, 0.2722], ["H", 0.6667, 0.6667, 0.2722], ["H", 0.8333, 0.0, 0.2722], ["H", 0.6667, 0.1667, 0.2722], ["H", 0.8333, 0.5, 0.2722], ["H", 0.0, 0.8333, 0.2722], ["H", 0.0, 0.3333, 0.2722], ["Mg", 0.8359, 0.8568, 0.7587], ["Sc", 0.1816, 0.342, 0.8788], ["O", 0.6749, 0.1867, 0.8494], ["O", 0.9945, 0.976, 0.7885], ["O", 0.498, 0.5076, 0.6712], ["O", 0.0022, 0.0045, 0.9618], ["O", 0.5035, 0.5051, 0.9614], ["O", 0.3267, 0.5032, 0.7219], ["O", 0.1708, 0.3398, 0.9615], ["O", 0.661, 0.1588, 0.7238], ["O", 0.3378, 0.1723, 0.9617], ["Mg", 0.5066, 0.8354, 0.9361], ["O", 0.0175, 0.1828, 0.909], ["Sc", 0.8329, 0.3384, 0.7037], ["O", 0.3132, 0.0051, 0.7238], ["O", 0.6716, 0.8383, 0.9613], ["Sc", 0.5257, 0.5103, 0.8742], ["O", 0.8323, 0.1667, 0.6726], ["O", 0.8177, 0.9853, 0.7252], ["O", 0.25, 0.2263, 0.7914], ["O", 0.6876, 0.8446, 0.789], ["O", 0.0011, 0.8317, 0.8491], ["Mg", 0.2638, 0.6703, 0.7638], ["O", 0.5033, 0.3577, 0.7247], ["O", 0.6635, 0.3364, 0.962], ["Sc", 0.2888, 0.8635, 0.8164], ["O", 0.3458, 0.8355, 0.9094], ["Mg", 0.0138, 0.9858, 0.8786], ["Sc", 0.8451, 0.8399, 0.6984], ["O", 0.3376, 0.342, 0.9075], ["Sc", 0.0685, 0.1411, 0.819], ["Sc", 0.1783, 0.038, 0.7607], ["Mg", 0.1642, 0.6646, 0.9356], ["O", 0.9927, 0.4851, 0.6722], ["O", 0.4821, 0.5391, 0.7822], ["Sc", 0.6352, 0.4963, 0.765], ["O", 0.3218, 0.0255, 0.7886], ["O", 0.5052, 0.3324, 0.8554], ["Mg", 0.0594, 0.5232, 0.8161], ["Sc", 0.3354, 0.677, 0.8777], ["O", 0.0013, 0.8588, 0.7304], ["O", 0.5043, 0.0035, 0.9617], ["O", 0.4244, 0.8119, 0.7904], ["O", 0.0047, 0.6736, 0.9128], ["O", 0.9056, 0.4493, 0.7819], ["O", 0.8071, 0.4955, 0.7271], ["Mg", 0.7987, 0.1209, 0.8326], ["O", 0.8205, 0.6749, 0.7802], ["O", 0.0031, 0.0084, 0.6717], ["O", 0.1596, 0.6644, 0.7265], ["O", 0.4952, 0.1589, 0.9086], ["Sc", 0.5113, 0.6976, 0.8138], ["O", 0.1623, 0.3326, 0.6724], ["Mg", 0.747, 0.3373, 0.8129], ["Sc", 0.3289, 0.994, 0.9338], ["Sc", 0.4946, 0.1718, 0.707], ["Sc", 0.8463, 0.8062, 0.8204], ["O", 0.4952, 0.0038, 0.6727], ["O", 0.5859, 0.3312, 0.7916], ["Sc", 0.6131, 0.9612, 0.7664], ["Sc", 0.9513, 0.3035, 0.772], ["O", 0.6744, 0.6738, 0.7232], ["O", 0.5111, 0.6738, 0.9069], ["O", 0.8234, 0.3407, 0.9115], ["Mg", 0.1542, 0.4991, 0.7001], ["O", 0.1675, 0.8346, 0.9622], ["Sc", 0.8407, 0.0174, 0.9322], ["O", 0.655, 0.6854, 0.8453], ["O", 0.866, 0.9898, 0.8464], ["O", 0.3367, 0.6706, 0.9615], ["O", 0.1733, 0.0141, 0.9107], ["O", 0.1843, 0.6761, 0.8481], ["O", 0.3299, 0.672, 0.6726], ["O", 0.175, 0.4699, 0.78], ["O", 0.1782, 0.1806, 0.7269], ["O", 0.346, 0.5157, 0.8536], ["Mg", 0.3403, 0.5063, 0.9368], ["O", 0.8262, 0.6745, 0.6699], ["Mg", 0.835, 0.506, 0.9349], ["Sc", 0.4967, 0.674, 0.7037], ["O", 0.835, 0.173, 0.9617], ["Mg", 0.3399, 0.1665, 0.8803], ["Mg", 0.7103, 0.3578, 0.877], ["O", 0.6651, 0.9969, 0.9079], ["Mg", 0.5075, 0.3418, 0.9357], ["O", 0.6642, 0.8358, 0.6717], ["Mg", 0.3284, 0.337, 0.6975], ["Mg", 0.0011, 0.1677, 0.7032], ["Mg", 0.6835, 0.8463, 0.8767], ["Mg", 0.6667, 0.0045, 0.6977], ["O", 0.0043, 0.5031, 0.9617], ["O", 0.8329, 0.6716, 0.9614], ["O", 0.3633, 0.0303, 0.8493], ["Sc", 0.9768, 0.6501, 0.755], ["O", 0.8678, 0.4879, 0.8452], ["Sc", 0.3081, 0.8321, 0.7022], ["O", 0.001, 0.2851, 0.8228], ["Sc", 0.2957, 0.396, 0.7629], ["Sc", 0.5225, 0.0237, 0.8739], ["Sc", 0.0039, 0.6652, 0.8675], ["Mg", 0.1651, 0.0076, 0.696], ["Mg", 0.6746, 0.6714, 0.9341], ["O", 0.8415, 0.8549, 0.9082], ["O", 0.9922, 0.3272, 0.7256], ["Mg", 0.6718, 0.1783, 0.9354], ["O", 0.1832, 0.506, 0.9075], ["O", 0.5082, 0.8422, 0.8526], ["Sc", 0.6725, 0.5099, 0.6971], ["O", 0.6639, 0.334, 0.6722], ["O", 0.7522, 0.1422, 0.7886], ["O", 0.3364, 0.1758, 0.672], ["O", 0.1787, 0.1688, 0.857], ["O", 0.1718, 0.8505, 0.6709], ["Mg", 0.9941, 0.3458, 0.9319], ["Sc", 0.411, 0.2063, 0.8158], ["Mg", 0.1711, 0.1749, 0.9374], ["O", 0.6619, 0.4997, 0.9077], ["O", 0.4932, 0.8412, 0.725], ["O", 0.1299, 0.7167, 0.7884], ["Mg", 0.9989, 0.834, 0.9354]]}, "structure_after_r2scan": {"lattice_angstrom": [[9.228, 5.328, 0.0], [-9.228, 5.328, 0.0], [0.0, 0.0, 43.25]], "sites_fractional": [["Si", 0.9965, 0.4967, 0.6346], ["Si", 0.1642, 0.8337, 0.6335], ["Si", 0.9986, 0.001, 0.6331], ["Si", 0.1627, 0.3318, 0.6343], ["Si", 0.3297, 0.6662, 0.634], ["Si", 0.3321, 0.1668, 0.6337], ["Si", 0.4969, 0.5006, 0.6329], ["Si", 0.6635, 0.8322, 0.6332], ["Si", 0.4957, 0.9994, 0.6343], ["Si", 0.6641, 0.3317, 0.6334], ["Si", 0.8313, 0.6669, 0.6324], ["Si", 0.8319, 0.166, 0.6343], ["C", 0.1632, 0.6655, 0.6198], ["C", 0.3317, 0.0006, 0.619], ["C", 0.1656, 0.1669, 0.6194], ["C", 0.3299, 0.4995, 0.6195], ["C", 0.4971, 0.833, 0.6197], ["C", 0.4985, 0.3337, 0.6194], ["C", 0.6638, 0.6664, 0.6186], ["C", 0.8311, 0.9993, 0.6194], ["C", 0.6645, 0.1654, 0.6198], ["C", 0.8312, 0.499, 0.6195], ["C", 0.9981, 0.834, 0.619], ["C", 0.9975, 0.3316, 0.6192], ["Si", 0.166, 0.6662, 0.5759], ["Si", 0.3332, 0.0002, 0.5755], ["Si", 0.1664, 0.1667, 0.5756], ["Si", 0.3324, 0.4998, 0.5757], ["Si", 0.4993, 0.8332, 0.5757], ["Si", 0.4997, 0.3332, 0.5755], ["Si", 0.6659, 0.6666, 0.5752], ["Si", 0.833, 1.0, 0.5756], ["Si", 0.6663, 0.1663, 0.5758], ["Si", 0.8331, 0.4995, 0.5756], ["Si", 0.9998, 0.8336, 0.5754], ["Si", 0.9996, 0.3329, 0.5757], ["C", 0.1667, 0.5, 0.561], ["C", 0.3333, 0.8333, 0.561], ["C", 0.1667, 1.0, 0.561], ["C", 0.3333, 0.3333, 0.561], ["C", 0.5, 0.6667, 0.561], ["C", 0.5, 0.1667, 0.561], ["C", 0.6667, 0.5, 0.561], ["C", 0.8333, 0.8333, 0.561], ["C", 0.6667, 1.0, 0.561], ["C", 0.8333, 0.3333, 0.561], ["C", 0.0, 0.6667, 0.561], ["C", 0.0, 0.1667, 0.561], ["Si", 0.1667, 0.5, 0.5172], ["Si", 0.3333, 0.8333, 0.5172], ["Si", 0.1667, 1.0, 0.5172], ["Si", 0.3333, 0.3333, 0.5172], ["Si", 0.5, 0.6667, 0.5172], ["Si", 0.5, 0.1667, 0.5172], ["Si", 0.6667, 0.5, 0.5172], ["Si", 0.8333, 0.8333, 0.5172], ["Si", 0.6667, 1.0, 0.5172], ["Si", 0.8333, 0.3333, 0.5172], ["Si", 0.0, 0.6667, 0.5172], ["Si", 0.0, 0.1667, 0.5172], ["C", 0.1667, 0.6667, 0.5026], ["C", 0.3333, 0.0, 0.5026], ["C", 0.1667, 0.1667, 0.5026], ["C", 0.3333, 0.5, 0.5026], ["C", 0.5, 0.8333, 0.5026], ["C", 0.5, 0.3333, 0.5026], ["C", 0.6667, 0.6667, 0.5026], ["C", 0.8333, 0.0, 0.5026], ["C", 0.6667, 0.1667, 0.5026], ["C", 0.8333, 0.5, 0.5026], ["C", 0.0, 0.8333, 0.5026], ["C", 0.0, 0.3333, 0.5026], ["Si", 0.1667, 0.6667, 0.459], ["Si", 0.3333, 0.0, 0.459], ["Si", 0.1667, 0.1667, 0.459], ["Si", 0.3333, 0.5, 0.459], ["Si", 0.5, 0.8333, 0.459], ["Si", 0.5, 0.3333, 0.459], ["Si", 0.6667, 0.6667, 0.459], ["Si", 0.8333, 0.0, 0.459], ["Si", 0.6667, 0.1667, 0.459], ["Si", 0.8333, 0.5, 0.459], ["Si", 0.0, 0.8333, 0.459], ["Si", 0.0, 0.3333, 0.459], ["C", 1.0, 0.5, 0.4445], ["C", 0.1667, 0.8333, 0.4445], ["C", 0.0, 0.0, 0.4445], ["C", 0.1667, 0.3333, 0.4445], ["C", 0.3333, 0.6667, 0.4445], ["C", 0.3333, 0.1667, 0.4445], ["C", 0.5, 0.5, 0.4445], ["C", 0.6667, 0.8333, 0.4445], ["C", 0.5, 1.0, 0.4445], ["C", 0.6667, 0.3333, 0.4445], ["C", 0.8333, 0.6667, 0.4445], ["C", 0.8333, 0.1667, 0.4445], ["Si", 1.0, 0.5, 0.4008], ["Si", 0.1667, 0.8333, 0.4008], ["Si", 0.0, 0.0, 0.4008], ["Si", 0.1667, 0.3333, 0.4008], ["Si", 0.3333, 0.6667, 0.4008], ["Si", 0.3333, 0.1667, 0.4008], ["Si", 0.5, 0.5, 0.4008], ["Si", 0.6667, 0.8333, 0.4008], ["Si", 0.5, 1.0, 0.4008], ["Si", 0.6667, 0.3333, 0.4008], ["Si", 0.8333, 0.6667, 0.4008], ["Si", 0.8333, 0.1667, 0.4008], ["C", 0.1667, 0.6667, 0.3862], ["C", 0.3333, 0.0, 0.3862], ["C", 0.1667, 0.1667, 0.3862], ["C", 0.3333, 0.5, 0.3862], ["C", 0.5, 0.8333, 0.3862], ["C", 0.5, 0.3333, 0.3862], ["C", 0.6667, 0.6667, 0.3862], ["C", 0.8333, 0.0, 0.3862], ["C", 0.6667, 0.1667, 0.3862], ["C", 0.8333, 0.5, 0.3862], ["C", 0.0, 0.8333, 0.3862], ["C", 0.0, 0.3333, 0.3862], ["H", 0.1667, 0.6667, 0.3614], ["H", 0.3333, 0.0, 0.3614], ["H", 0.1667, 0.1667, 0.3614], ["H", 0.3333, 0.5, 0.3614], ["H", 0.5, 0.8333, 0.3614], ["H", 0.5, 0.3333, 0.3614], ["H", 0.6667, 0.6667, 0.3614], ["H", 0.8333, 0.0, 0.3614], ["H", 0.6667, 0.1667, 0.3614], ["H", 0.8333, 0.5, 0.3614], ["H", 0.0, 0.8333, 0.3614], ["H", 0.0, 0.3333, 0.3614], ["Si", 0.0022, 0.4993, 0.9997], ["Si", 0.1683, 0.8322, 0.0005], ["Si", 0.002, 0.9999, 0.0001], ["Si", 0.1688, 0.3339, 0.9997], ["Si", 0.3356, 0.6664, 0.9999], ["Si", 0.3363, 0.1671, 0.0001], ["Si", 0.5024, 0.5002, 0.9998], ["Si", 0.6697, 0.8333, 0.9998], ["Si", 0.503, 0.9999, 0.0001], ["Si", 0.668, 0.3333, 1.0], ["Si", 0.8347, 0.6662, 0.9996], ["Si", 0.8358, 0.1675, 0.0], ["C", 0.1687, 0.6661, 0.0144], ["C", 0.3355, 0.9999, 0.0143], ["C", 0.1688, 0.1668, 0.0141], ["C", 0.3355, 0.5002, 0.0142], ["C", 0.5024, 0.8332, 0.0142], ["C", 0.5017, 0.3337, 0.0145], ["C", 0.6686, 0.6667, 0.0142], ["C", 0.8354, 0.0003, 0.0142], ["C", 0.6687, 0.1669, 0.0143], ["C", 0.8353, 0.5, 0.0141], ["C", 0.0015, 0.833, 0.0142], ["C", 0.0021, 0.3332, 0.0143], ["Si", 0.1669, 0.6663, 0.0581], ["Si", 0.3337, 1.0, 0.0581], ["Si", 0.167, 0.1667, 0.058], ["Si", 0.3336, 0.4999, 0.058], ["Si", 0.5004, 0.8331, 0.058], ["Si", 0.5002, 0.3334, 0.0581], ["Si", 0.6669, 0.6666, 0.058], ["Si", 0.8336, 1.0, 0.058], ["Si", 0.667, 0.1667, 0.0581], ["Si", 0.8336, 0.5, 0.0579], ["Si", 0.0, 0.8331, 0.0581], ["Si", 0.0003, 0.3333, 0.058], ["C", 0.1667, 0.5, 0.0726], ["C", 0.3333, 0.8333, 0.0726], ["C", 0.1667, 1.0, 0.0726], ["C", 0.3333, 0.3333, 0.0726], ["C", 0.5, 0.6667, 0.0726], ["C", 0.5, 0.1667, 0.0726], ["C", 0.6667, 0.5, 0.0726], ["C", 0.8333, 0.8333, 0.0726], ["C", 0.6667, 1.0, 0.0726], ["C", 0.8333, 0.3333, 0.0726], ["C", 0.0, 0.6667, 0.0726], ["C", 0.0, 0.1667, 0.0726], ["Si", 0.1667, 0.5, 0.1164], ["Si", 0.3333, 0.8333, 0.1164], ["Si", 0.1667, 1.0, 0.1164], ["Si", 0.3333, 0.3333, 0.1164], ["Si", 0.5, 0.6667, 0.1164], ["Si", 0.5, 0.1667, 0.1164], ["Si", 0.6667, 0.5, 0.1164], ["Si", 0.8333, 0.8333, 0.1164], ["Si", 0.6667, 1.0, 0.1164], ["Si", 0.8333, 0.3333, 0.1164], ["Si", 0.0, 0.6667, 0.1164], ["Si", 0.0, 0.1667, 0.1164], ["C", 0.1667, 0.6667, 0.131], ["C", 0.3333, 0.0, 0.131], ["C", 0.1667, 0.1667, 0.131], ["C", 0.3333, 0.5, 0.131], ["C", 0.5, 0.8333, 0.131], ["C", 0.5, 0.3333, 0.131], ["C", 0.6667, 0.6667, 0.131], ["C", 0.8333, 0.0, 0.131], ["C", 0.6667, 0.1667, 0.131], ["C", 0.8333, 0.5, 0.131], ["C", 0.0, 0.8333, 0.131], ["C", 0.0, 0.3333, 0.131], ["Si", 0.1667, 0.6667, 0.1747], ["Si", 0.3333, 0.0, 0.1747], ["Si", 0.1667, 0.1667, 0.1747], ["Si", 0.3333, 0.5, 0.1747], ["Si", 0.5, 0.8333, 0.1747], ["Si", 0.5, 0.3333, 0.1747], ["Si", 0.6667, 0.6667, 0.1747], ["Si", 0.8333, 0.0, 0.1747], ["Si", 0.6667, 0.1667, 0.1747], ["Si", 0.8333, 0.5, 0.1747], ["Si", 0.0, 0.8333, 0.1747], ["Si", 0.0, 0.3333, 0.1747], ["C", 1.0, 0.5, 0.1891], ["C", 0.1667, 0.8333, 0.1891], ["C", 0.0, 0.0, 0.1891], ["C", 0.1667, 0.3333, 0.1891], ["C", 0.3333, 0.6667, 0.1891], ["C", 0.3333, 0.1667, 0.1891], ["C", 0.5, 0.5, 0.1891], ["C", 0.6667, 0.8333, 0.1891], ["C", 0.5, 1.0, 0.1891], ["C", 0.6667, 0.3333, 0.1891], ["C", 0.8333, 0.6667, 0.1891], ["C", 0.8333, 0.1667, 0.1891], ["Si", 1.0, 0.5, 0.2329], ["Si", 0.1667, 0.8333, 0.2329], ["Si", 0.0, 0.0, 0.2329], ["Si", 0.1667, 0.3333, 0.2329], ["Si", 0.3333, 0.6667, 0.2329], ["Si", 0.3333, 0.1667, 0.2329], ["Si", 0.5, 0.5, 0.2329], ["Si", 0.6667, 0.8333, 0.2329], ["Si", 0.5, 1.0, 0.2329], ["Si", 0.6667, 0.3333, 0.2329], ["Si", 0.8333, 0.6667, 0.2329], ["Si", 0.8333, 0.1667, 0.2329], ["C", 0.1667, 0.6667, 0.2474], ["C", 0.3333, 0.0, 0.2474], ["C", 0.1667, 0.1667, 0.2474], ["C", 0.3333, 0.5, 0.2474], ["C", 0.5, 0.8333, 0.2474], ["C", 0.5, 0.3333, 0.2474], ["C", 0.6667, 0.6667, 0.2474], ["C", 0.8333, 0.0, 0.2474], ["C", 0.6667, 0.1667, 0.2474], ["C", 0.8333, 0.5, 0.2474], ["C", 0.0, 0.8333, 0.2474], ["C", 0.0, 0.3333, 0.2474], ["H", 0.1667, 0.6667, 0.2722], ["H", 0.3333, 0.0, 0.2722], ["H", 0.1667, 0.1667, 0.2722], ["H", 0.3333, 0.5, 0.2722], ["H", 0.5, 0.8333, 0.2722], ["H", 0.5, 0.3333, 0.2722], ["H", 0.6667, 0.6667, 0.2722], ["H", 0.8333, 0.0, 0.2722], ["H", 0.6667, 0.1667, 0.2722], ["H", 0.8333, 0.5, 0.2722], ["H", 0.0, 0.8333, 0.2722], ["H", 0.0, 0.3333, 0.2722], ["Mg", 0.8359, 0.8445, 0.7591], ["Sc", 0.1851, 0.3335, 0.8796], ["O", 0.6792, 0.1744, 0.8492], ["O", 0.9962, 0.9618, 0.7889], ["O", 0.4954, 0.5023, 0.6713], ["O", 0.0035, 0.0002, 0.9618], ["O", 0.5049, 0.5006, 0.9616], ["O", 0.3246, 0.4983, 0.7222], ["O", 0.1721, 0.3354, 0.9616], ["O", 0.6578, 0.1537, 0.7228], ["O", 0.3395, 0.1672, 0.9618], ["Mg", 0.5089, 0.8301, 0.9363], ["O", 0.0206, 0.178, 0.9093], ["Sc", 0.8301, 0.332, 0.7031], ["O", 0.3102, 0.9985, 0.7237], ["O", 0.6733, 0.8343, 0.9615], ["Sc", 0.5288, 0.5, 0.8742], ["O", 0.8299, 0.161, 0.6725], ["O", 0.8091, 0.9764, 0.7266], ["O", 0.2497, 0.2161, 0.7911], ["O", 0.6921, 0.8374, 0.79], ["O", 0.0039, 0.8191, 0.8495], ["Mg", 0.2669, 0.6615, 0.7629], ["O", 0.4995, 0.3514, 0.7248], ["O", 0.6654, 0.3322, 0.9621], ["Sc", 0.2923, 0.8536, 0.8159], ["O", 0.3486, 0.8289, 0.9094], ["Mg", 0.0159, 0.9748, 0.8784], ["Sc", 0.8418, 0.835, 0.6987], ["O", 0.3402, 0.3345, 0.9079], ["Sc", 0.0683, 0.1282, 0.819], ["Sc", 0.1782, 0.0296, 0.7606], ["Mg", 0.1669, 0.6593, 0.9357], ["O", 0.99, 0.481, 0.6721], ["O", 0.4842, 0.5291, 0.7824], ["Sc", 0.6357, 0.4833, 0.7649], ["O", 0.3198, 0.0148, 0.7887], ["O", 0.5071, 0.3208, 0.8558], ["Mg", 0.0632, 0.5172, 0.8147], ["Sc", 0.34, 0.669, 0.8777], ["O", 0.9983, 0.8528, 0.7301], ["O", 0.5053, 0.9992, 0.9619], ["O", 0.4279, 0.8011, 0.7901], ["O", 0.0077, 0.6675, 0.9127], ["O", 0.9059, 0.4402, 0.7813], ["O", 0.8026, 0.4873, 0.7273], ["Mg", 0.7919, 0.0983, 0.8301], ["O", 0.8204, 0.6631, 0.7803], ["O", 0.9992, 0.0035, 0.6718], ["O", 0.1578, 0.6569, 0.7263], ["O", 0.4976, 0.151, 0.9086], ["Sc", 0.5149, 0.6881, 0.8136], ["O", 0.1604, 0.3285, 0.6723], ["Mg", 0.7489, 0.3243, 0.8125], ["Sc", 0.3314, 0.9877, 0.9338], ["Sc", 0.4907, 0.1655, 0.7064], ["Sc", 0.8491, 0.7917, 0.8206], ["O", 0.4913, 0.9981, 0.6725], ["O", 0.586, 0.3197, 0.792], ["Sc", 0.6174, 0.9489, 0.765], ["Sc", 0.9495, 0.2922, 0.7714], ["O", 0.6722, 0.6681, 0.7231], ["O", 0.5129, 0.6667, 0.9072], ["O", 0.8263, 0.335, 0.9115], ["Mg", 0.1516, 0.4926, 0.6997], ["O", 0.1692, 0.8304, 0.9623], ["Sc", 0.843, 0.0125, 0.9321], ["O", 0.6572, 0.6744, 0.8455], ["O", 0.8678, 0.9769, 0.8464], ["O", 0.3383, 0.6665, 0.9616], ["O", 0.175, 0.0073, 0.9108], ["O", 0.1892, 0.6667, 0.8476], ["O", 0.328, 0.6671, 0.6725], ["O", 0.176, 0.4615, 0.78], ["O", 0.1742, 0.1736, 0.7269], ["O", 0.3482, 0.5053, 0.8544], ["Mg", 0.3425, 0.5013, 0.9372], ["O", 0.823, 0.6698, 0.6701], ["Mg", 0.8366, 0.5006, 0.9348], ["Sc", 0.4938, 0.6672, 0.7032], ["O", 0.8366, 0.1684, 0.9618], ["Mg", 0.3414, 0.1557, 0.8802], ["Mg", 0.7143, 0.3468, 0.8764], ["O", 0.6665, 0.9903, 0.9083], ["Mg", 0.5088, 0.3361, 0.9359], ["O", 0.6623, 0.8313, 0.6717], ["Mg", 0.3246, 0.331, 0.6974], ["Mg", 0.9986, 0.1629, 0.7026], ["Mg", 0.687, 0.8365, 0.8767], ["Mg", 0.6621, 0.9984, 0.6972], ["O", 0.0057, 0.4992, 0.9618], ["O", 0.8348, 0.6671, 0.9615], ["O", 0.3654, 0.0196, 0.8492], ["Sc", 0.9767, 0.6387, 0.7549], ["O", 0.8706, 0.4779, 0.8448], ["Sc", 0.3041, 0.8251, 0.7018], ["O", 0.9939, 0.2651, 0.8199], ["Sc", 0.2971, 0.3878, 0.763], ["Sc", 0.526, 0.0149, 0.874], ["Sc", 0.0088, 0.6534, 0.8676], ["Mg", 0.1613, 0.0015, 0.696], ["Mg", 0.676, 0.6659, 0.9343], ["O", 0.8436, 0.8486, 0.9084], ["O", 0.9893, 0.3212, 0.7251], ["Mg", 0.674, 0.1729, 0.9355], ["O", 0.1863, 0.4999, 0.9077], ["O", 0.5133, 0.8337, 0.8528], ["Sc", 0.6698, 0.5047, 0.6972], ["O", 0.6613, 0.3301, 0.6721], ["O", 0.7467, 0.1315, 0.7872], ["O", 0.333, 0.1705, 0.672], ["O", 0.1807, 0.1605, 0.8571], ["O", 0.1682, 0.8448, 0.671], ["Mg", 0.9971, 0.3409, 0.9323], ["Sc", 0.4102, 0.1955, 0.8159], ["Mg", 0.1732, 0.169, 0.9377], ["O", 0.6638, 0.4939, 0.9081], ["O", 0.4891, 0.8336, 0.7247], ["O", 0.1319, 0.7069, 0.7881], ["Mg", 0.0009, 0.8282, 0.9354]]}, "definitions": "The barrier for holes is the channel's valence edge less the insulator's, and that for electrons is the insulator's conduction edge less the channel's. By our own rule, the glass's valence edge passes over one filled level for every 20 anions, which in oxides usually puts it 0.2 to 0.7 eV under the highest, and with nitrogen can put it further. Its conduction edge passes over up to as many empty levels that are spread over fewer than ten atoms.", "run_times": ["r²SCAN and HSE06 on the channel's crystal (8 atoms): 8 s on 16 vCPUs (Intel Xeon).", "melt, quench and vibrations of the glass with PET-MAD, 6 runs (117 atoms): 1,901 to 2,045 s each on 4 vCPUs (AMD EPYC).", "r²SCAN relaxation of the glass in the DFT code, 6 runs (117 atoms): 92 to 457 s each on 16 vCPUs (AMD EPYC, Intel Xeon).", "levels of the glass in the DFT code, once with HSE06 and twice with dielectric-dependent PBE0, 6 runs (117 atoms): 309 to 605 s each on 16 vCPUs (AMD EPYC, Intel Xeon).", "melt and quench of the insulator on the channel with PET-MAD, 10 runs (288 atoms): 1,220 to 2,086 s each on 16 vCPUs (AMD EPYC, Intel Xeon).", "r²SCAN relaxation of the stack in the DFT code, 10 runs (384 atoms): 201 to 552 s each on 16 vCPUs (Intel Xeon)."]}